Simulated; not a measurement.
{"formula": "AgGeSiP3", "space_group": "Cm", "property": "surface energy and work function", "of": {"face": "(1 0 0)", "terminations": ["AgP, with Si at 1.85 Å beneath it as cut", "Ge, with P at 0.13 Å beneath it as cut"]}, "method": {"name": "r²SCAN on a slab", "program": "dft", "known_error": "In our r²SCAN tests, work functions were 0.2 eV too low on average and up to 0.7 (37 faces of 16 crystals), and five elements' mean surface energies within 21% of measurement; compounds' are untested."}, "notes": ["The surface stress is rough: in our test on one face of a metal, it went from 0.8 to 1.9 N/m with the mesh and the thickness.", "The cut breaks 4.8 Ag–P (2.46 Å) and 4.8 Ge–P (2.28 Å) bonds per nm², for the two new faces together.", "The slab's two sides differ, so its energy and stress are their means, and any pair of numbers is in the order of the terminations.", "The slab is bare and stoichiometric. A learned potential (PET-OMat) chose its cut and starting positions, from which r²SCAN relaxed it, with its middle held. A reconstruction may have been missed, and no other thickness was tried."], "caution": "The crystal's structure or ground state is in some doubt; see the notes after the results.", "values": {"mean_surface_energy_J_per_m2": 0.78, "work_function_eV": [5.37, 5.43], "mean_tensile_surface_stress_averaged_over_directions_N_per_m": 2.2, "outer_atoms_move_out_from_slab_middle_A": [{"Ag": -0.34, "P": 0.27}, {"Ge": 0.08}]}, "structure": {"cell": {"a": 12.743, "b": 3.753, "c": 5.608, "beta": 115.89}, "sites": [["Ag", "2a", 0, 0, 0], ["Ge", "2a", 0.3336, 0, 0.3368], ["Si", "2a", 0.6635, 0, 0.665], ["P", "2a", 0.1735, 0, 0.9139], ["P", "2a", 0.5033, 0, 0.2928], ["P", "2a", 0.8218, 0, 0.5803]], "relaxed_in": "r²SCAN", "starting_structure": "a calculated one from the Open Quantum Materials Database", "slab": {"atoms": 18, "thickness_A": 17.2, "surface_cell": {"a": 3.75, "b": 5.61, "gamma": 90.0}}}, "ground_state": {"method": "r²SCAN", "program": "dft", "energy_above_hull_meV_per_atom": 22, "magnetic_order": "none"}, "notes_on_the_results": {"notes": ["Another cut of this face gives 0.83 J/m², as the mean of its two sides.", "The remaining notes are on the crystal's structure and ground state.", "The ground state's bands, in r²SCAN, touch or overlap only slightly, and that functional can close a real gap."]}, "run_times": {"this_property": ["The learned potential PET-OMat, first guess at the structure, which DFT may not use (6 atoms): 16 s on 4 vCPUs (AMD EPYC).", "The learned potential PET-OMat, screening and relaxations of candidate slabs, 3 runs (at most 112 atoms): from 44 s (1 face) to 3.8 min (14 faces) on 16 vCPUs (AMD EPYC), summing to 5.5 min.", "r²SCAN relaxation in a fixed cell, 4 runs (cell with vacuum): from 36 s (18 atoms, 70 k-points, 6 steps) to 3.6 min (36 atoms, 30 k-points, 10 steps) on 16 vCPUs, summing to 5.6 min.", "r²SCAN single point, 2 runs: 1.9 min (6 atoms, 1,701 k-points) and 3.5 min (30 atoms, 81 k-points, cell with vacuum) on 4 vCPUs (Intel Xeon 6975P-C).", "r²SCAN single point, 5 runs: from 32 s (18 atoms, 150 k-points, cell with vacuum) to 2.0 min (36 atoms, 72 k-points, cell with vacuum) on 16 vCPUs, summing to 4.7 min.", "Together these used 4.6 vCPU-hours.", "These runs were for 4 cuts of its faces together."]}}